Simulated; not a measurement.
{"material": "A free film of polar orthorhombic (Pca2₁) ZrO2 with (111) faces, 6 layers of cations thick, at its crystal's own lattice, with 1 × (OH⁻ added on the polarisation's positive face and H⁺ added on its negative one) in the cell, doped with 1 × (1 Sr for Zr and 1 O vacancy) in the cell", "series": ["A free film of ZrO2, 6 layers of cations thick, with 4 in each, at its crystal's own lattice, doped with 1 × (1 Sr for Zr and 1 O vacancy) in the cell. What changes is the phase and its face.", "A free film of a compound in the phase polar orthorhombic (Pca2₁) with (111) faces, 6 layers of cations thick, at its crystal's own lattice, with 1 × (OH⁻ added on the polarisation's positive face and H⁺ added on its negative one) in the cell, doped with 1 × (1 Sr for the host's cation and 1 O vacancy) in the cell. What changes is the compound.", "A free film of polar orthorhombic (Pca2₁) ZrO2 with (111) faces, 6 layers of cations thick, at its crystal's own lattice, with 1 × (OH⁻ added on the polarisation's positive face and H⁺ added on its negative one) in the cell, doped with 1 × (a dopant's neutral group) in the cell. What changes is the dopant."], "method": "Plane-wave PAW DFT in VASP 6.6.1, with static nuclei and a 600 eV cutoff, on a neutral periodic film of Zr23SrO48H2 with 14 Å of vacuum and a dipole correction. It was cut from the crystal's r²SCAN+rVV10 structure (indexed on a cell of 5.273, 5.062 and 5.085 Å at 90.0°, 90.0° and 90.0°), with a face of 7.175 × 7.310 Å at 60.8°. Energies are on a 1×2 k-mesh that is shifted off Γ. Levels are on a 2×2 one with Γ, which can miss a band's edge, and so are HSE06's energies, as differences from r²SCAN+rVV10's. One-shot HSE06 is HSE06's energy and levels on r²SCAN+rVV10's orbitals, without self-consistency. There is no vibrational energy, substrate or electrode. The cell has 24 cation sites, 4 in each layer, so the dopants aren't dilute. At each depth the learned potential PET-MAD, with an electrostatic term of ours, searched their sites and surroundings, from the undoped film's r²SCAN+rVV10 structure. The dopants stay in the named layers of cations, or for an anion beside them, and anything that only balances their charge may lie about a layer further. The middle is only 2 layers under a face's, so it isn't the bulk. It is both central layers, which dopants may share, so the sign of the vacuum's step there can depend on which the search took. The faces' water and hydroxyls start as in the undoped film. Their protons may move, and their O may be replaced or taken, but they weren't otherwise searched again. A vacancy is the undoped film's site that ends empty, so one at an adsorbed water's or hydroxyl's place means that this has filled the vacancy in the lattice. r²SCAN+rVV10 relaxed the lowest few, with every atom free and steps from PET-MAD, and the other functionals' values are single points on the lowest that keeps the phase, or failing that the lowest. For the solution energy the undoped film takes up 1 cation of rock-salt SrO and gives off 1 cation of monoclinic ZrO2. By our own mark, a doped film keeps its phase if the bonds of the half of its cations that lie furthest from the dopants are, as vectors, within 0.16 Å of the undoped film's on average.", "known_errors": ["r²SCAN+rVV10's segregation energies, against 4 estimated from annealed surfaces (Y in ZrO2 and Al2O3, Ca in MgO and Mg in Al2O3): 143% off on average (our mark is 50%), and 3 are too large in size; 4 of 4 have the right sign. This missed our marks. Their trends across dopants, and the solution energies, are unchecked.", "The crystals' ionisation energies in HSE06, one-shot or self-consistent, against 9 from photoemission on oxides and GaN: 7% off on average (our mark is 10%), and 3 are too large in size; the changes between them are 71% off (mark 50%), and 24 of 27 go the right way. This missed our marks.", "A search with twice the effort, from another seed, found a lower form, by over 0.05 eV a cell, in 3 of 35 of the dopants' depths that keep their phase. The largest gain was 1.05 eV a cell, or 70% of their mean solution energy.", "With hydrogen on the faces, the levels depend on which of several nearly tied arrangements is lowest. In 33 of our first 94 watered films with several forms, those within 0.1 eV of each other differed by over 0.5 eV in the vacuum's step, and by up to 1.9 eV, or 30% of an ionisation energy.", "In PBEsol, Quantum ESPRESSO's energies for each area differ from VASP's by 1.1% on average, in 82 of our bare films.", "On average over the 319 of our bare ZrO2 films that had both, one-shot HSE06 differs from self-consistent HSE06 by 0.2% in the energy for each area, +0.05 eV (+0.6%) in the ionisation energy and +0.12 eV (+2.4%) in the gap.", "A dopant's own empty level may be further off. One-shot gaps are wider than self-consistent ones by 10% in TiO2, 32% in CeO2, and within 5% of them in our other compounds that had both.", "A doped film often has several nearly tied forms, and which is lowest can change the vacuum's step by 1 eV, or as much as its whole size."], "doubts": ["Some of these results are doubtful; see the notes after them."], "thickness_at_the_crystal's_density_nm": 1.78, "the_polarisation's_positive_face": "bottom", "segregation_energy_eV_per_Sr": {"about": "The film's energy with the dopants there, over that with them in its middle.", "in the top layer": {"r²SCAN+rVV10": -2.467, "r²SCAN": -2.287, "PBEsol": -2.256, "LDA": -2.533, "one-shot HSE06": -2.27, "methods_agree_on_the_sign": "yes"}, "in the bottom layer": {"r²SCAN+rVV10": -2.88, "r²SCAN": -2.725, "PBEsol": -2.672, "LDA": -2.937, "one-shot HSE06": -2.828, "methods_agree_on_the_sign": "yes"}}, "about_the_edges": "Against the vacuum beside each face. The film's own edges are its last filled and first empty levels, wherever in the film they lie.", "the_undoped_film's_own_edges_eV": {"r²SCAN+rVV10": {"top": {"ionisation_energy": 6.09, "electron_affinity": 2.02}, "bottom": {"ionisation_energy": 6.53, "electron_affinity": 2.46}, "gap": 4.08}, "one-shot HSE06": {"top": {"ionisation_energy": 6.86, "electron_affinity": 1.54}, "bottom": {"ionisation_energy": 7.3, "electron_affinity": 1.99}, "gap": 5.31}}, "about_the_sites": "Coordinations are Hoppe's effective ones, with their weighted bond lengths, and charges are Bader's. A vacancy's place is the undoped film's O site that is left over when the others are paired with the doped film's anions. Those often move so that two or more sites share the vacancy, and another of them, a few Å away, could then as well have been given.", "with_the_dopants": {"in the top layer": {"search": "PET-MAD relaxed 954 starts, of which 0 left the phase, and r²SCAN+rVV10 relaxed 3. The others ended +0.10 and +0.12 eV from this one.", "r²SCAN+rVV10_change_in_the_bonds_far_from_them_A": 0.01, "that_change_in_each_layer_from_the_top_A": [0.68, 0.12, 0.02, 0.01, 0.01, 0.0], "solution_energy_eV_per_Sr": {"r²SCAN+rVV10": -1.302, "r²SCAN": -1.294, "PBEsol": -1.292, "LDA": -1.387, "one-shot HSE06": -1.347, "methods_agree_on_the_sign": "yes"}, "change_from_the_undoped_film_in_the_top's_vacuum_over_the_bottom's_eV": {"r²SCAN+rVV10": -0.78, "r²SCAN": -0.78, "PBEsol": -0.73, "LDA": -0.72}, "the_film's_own_edges_eV": {"r²SCAN+rVV10": {"top": {"ionisation_energy": 5.3, "electron_affinity": 1.36}, "bottom": {"ionisation_energy": 6.53, "electron_affinity": 2.58}, "gap": 3.94}, "one-shot HSE06": {"top": {"ionisation_energy": 6.06, "electron_affinity": 0.9}, "bottom": {"ionisation_energy": 7.29, "electron_affinity": 2.12}, "gap": 5.16}}, "r²SCAN+rVV10_sites": [{"what": "Sr", "depth_under_the_top_layer_A": -0.2, "coordination": 6.6, "bond_A": 2.508, "bader_charge_e": 1.64}, {"what": "O vacancy", "depth_under_the_top_layer_A": -1.27, "distances_to_those_before_A": [1.9]}]}, "in the middle": {"search": "PET-MAD relaxed 696 starts, of which 99 left the phase, and r²SCAN+rVV10 relaxed 5. Of PET-MAD's starts, 1 came from the forms that like dopants or hosts take. The others ended -0.60 (out of the phase), -0.34 (out of the phase), -0.34 (out of the phase) and +0.06 eV from this one.", "r²SCAN+rVV10_change_in_the_bonds_far_from_them_A": 0.04, "that_change_in_each_layer_from_the_top_A": [0.07, 0.29, 0.63, 0.15, 0.04, 0.02], "solution_energy_eV_per_Sr": {"r²SCAN+rVV10": 1.165, "r²SCAN": 0.992, "PBEsol": 0.964, "LDA": 1.146, "one-shot HSE06": 0.923, "methods_agree_on_the_sign": "yes"}, "change_from_the_undoped_film_in_the_top's_vacuum_over_the_bottom's_eV": {"r²SCAN+rVV10": -0.13, "r²SCAN": -0.12, "PBEsol": -0.1, "LDA": -0.11}, "the_film's_own_edges_eV": {"r²SCAN+rVV10": {"top": {"ionisation_energy": 5.96, "electron_affinity": 2.08}, "bottom": {"ionisation_energy": 6.52, "electron_affinity": 2.65}, "gap": 3.88}, "one-shot HSE06": {"top": {"ionisation_energy": 6.72, "electron_affinity": 1.6}, "bottom": {"ionisation_energy": 7.28, "electron_affinity": 2.17}, "gap": 5.12}}, "r²SCAN+rVV10_sites": [{"what": "Sr", "depth_under_the_top_layer_A": 5.99, "coordination": 7.6, "bond_A": 2.494, "bader_charge_e": 1.6}, {"what": "O vacancy", "depth_under_the_top_layer_A": 5.27, "distances_to_those_before_A": [4.13]}]}, "in the bottom layer": {"search": "PET-MAD relaxed 858 starts, of which 0 left the phase, and r²SCAN+rVV10 relaxed 3. The others ended +0.04 and +0.10 eV from this one.", "r²SCAN+rVV10_change_in_the_bonds_far_from_them_A": 0.01, "that_change_in_each_layer_from_the_top_A": [0.0, 0.0, 0.01, 0.04, 0.13, 0.53], "solution_energy_eV_per_Sr": {"r²SCAN+rVV10": -1.715, "r²SCAN": -1.733, "PBEsol": -1.708, "LDA": -1.791, "one-shot HSE06": -1.905, "methods_agree_on_the_sign": "yes"}, "change_from_the_undoped_film_in_the_top's_vacuum_over_the_bottom's_eV": {"r²SCAN+rVV10": 0.83, "r²SCAN": 0.84, "PBEsol": 0.83, "LDA": 0.84}, "the_film's_own_edges_eV": {"r²SCAN+rVV10": {"top": {"ionisation_energy": 6.3, "electron_affinity": 2.01}, "bottom": {"ionisation_energy": 5.91, "electron_affinity": 1.62}, "gap": 4.29}, "one-shot HSE06": {"top": {"ionisation_energy": 7.05, "electron_affinity": 1.54}, "bottom": {"ionisation_energy": 6.66, "electron_affinity": 1.15}, "gap": 5.51}}, "r²SCAN+rVV10_sites": [{"what": "Sr", "depth_under_the_top_layer_A": 15.05, "coordination": 6.6, "bond_A": 2.512, "bader_charge_e": 1.63}, {"what": "O vacancy", "depth_under_the_top_layer_A": 16.2, "distances_to_those_before_A": [3.44]}]}}, "r²SCAN+rVV10_structure_with_the_dopants_in_the_bottom_layer": {"cell_A": [[7.175, 0.0, 0.0], [3.572, 6.378, 0.0], [0.0, 0.0, 33.4]], "fractional_positions": {"H": "0.6427 0.6184 0.7901; 0.1657 0.8877 0.2099", "O": "0.5961 0.5732 0.7671; 0.0868 0.2771 0.7554; 0.6565 0.1757 0.7485; 0.1408 0.6506 0.7480; 0.4929 0.9513 0.7348; 0.0176 0.9989 0.7108; 0.4801 0.5009 0.7009; 0.8594 0.5833 0.6998; 0.2819 0.2662 0.6761; 0.7483 0.9604 0.6664; 0.3348 0.8601 0.6630; 0.8222 0.3073 0.6600; 0.1514 0.6519 0.6438; 0.6780 0.6754 0.6223; 0.1425 0.1789 0.6128; 0.5281 0.2640 0.6105; 0.9348 0.9501 0.5865; 0.4009 0.6536 0.5786; 0.9954 0.5429 0.5746; 0.4830 0.9924 0.5709; 0.8110 0.3353 0.5550; 0.3396 0.3583 0.5336; 0.8010 0.8590 0.5231; 0.1834 0.9521 0.5218; 0.5931 0.6323 0.4981; 0.0624 0.3361 0.4895; 0.6573 0.2244 0.4857; 0.1432 0.6762 0.4822; 0.4721 0.0189 0.4656; 0.9992 0.0413 0.4442; 0.4605 0.5435 0.4348; 0.8462 0.6315 0.4328; 0.2638 0.3209 0.4089; 0.7233 0.0167 0.3994; 0.3200 0.9029 0.3975; 0.7998 0.3570 0.3936; 0.1265 0.7037 0.3751; 0.6597 0.7143 0.3552; 0.1254 0.2180 0.3493; 0.5095 0.3177 0.3418; 0.9263 0.0210 0.3153; 0.3653 0.7244 0.3125; 0.9750 0.5767 0.3100; 0.4790 0.0309 0.3064; 0.7285 0.4209 0.2709; 0.3256 0.4164 0.2611; 0.7866 0.8794 0.2569; 0.1950 0.8917 0.2378", "Zr": "0.3274 0.3144 0.7332; 0.3337 0.7878 0.7264; 0.8218 0.3299 0.7260; 0.8211 0.8599 0.7247; 0.0121 0.9915 0.6427; 0.9964 0.4815 0.6416; 0.4926 0.5275 0.6379; 0.4793 0.0197 0.6343; 0.6721 0.6713 0.5544; 0.6616 0.1597 0.5511; 0.1499 0.2153 0.5491; 0.1396 0.7028 0.5459; 0.3332 0.3557 0.4660; 0.3203 0.8451 0.4627; 0.8116 0.8969 0.4594; 0.7998 0.3852 0.4571; 0.9943 0.0370 0.3751; 0.9848 0.5162 0.3741; 0.4653 0.5795 0.3717; 0.4566 0.0667 0.3683; 0.6633 0.7145 0.2908; 0.6238 0.2060 0.2841; 0.1253 0.7211 0.2807", "Sr": "0.1217 0.2183 0.2768"}}, "notes_on_the_results": {"doubts": ["With the host's own atoms put back, the film with the dopants in the top layer relaxes in PET-MAD to 0.32 eV over the undoped film, so its values probably include a lasting rearrangement of the host or its protons.", "The film with the dopants in the middle is only metastable. Another, in which the bonds far from them change by 0.24 Å, lies 0.60 eV a cell lower in r²SCAN+rVV10. No barrier towards the lower film was calculated, so this one may only rest on a shoulder on the way there.", "With the dopants in the middle, a lower form only narrowly fails our mark for keeping the phase, so the values that count from there shouldn't be compared with like films'.", "With the host's own atoms put back, the film with the dopants in the bottom layer relaxes in PET-MAD to 0.41 eV over the undoped film, so its values probably include a lasting rearrangement of the host or its protons.", "The undoped film may have such a lower form too, whether or not its own record has found one, so this doesn't show that the dopants cause it."]}, "run_times": ["a crystal's r²SCAN+rVV10 relaxation in VASP, with steps from PET-MAD, 2 runs (12 atoms): 274 to 1,361 s each on 16 vCPUs (AMD EPYC).", "a search of the faces with the learned potential PET-MAD, 4 runs (72 to 75 atoms): 209 to 513 s each on 16 vCPUs (AMD EPYC, Intel Xeon).", "a film's r²SCAN+rVV10 relaxation in VASP, with steps from PET-MAD, 14 runs (74 to 75 atoms): 778 to 1,912 s each on 16 vCPUs (AMD EPYC, Intel Xeon).", "a search of the dopants' sites with the learned potential PET-MAD, 16 runs (74 atoms): 231 to 430 s each on 32 vCPUs (AMD EPYC, Intel Xeon).", "a film's single points in VASP, in r²SCAN+rVV10, r²SCAN, PBEsol and the LDA, with Bader's charges by critic2, 4 runs (74 to 75 atoms): 1,799 to 2,335 s each on 16 vCPUs (AMD EPYC, Intel Xeon).", "a film's one-shot HSE06 single point in VASP, after one in r²SCAN+rVV10, 4 runs (74 to 75 atoms): 1,420 to 1,892 s each on 32 vCPUs (AMD EPYC).", "a crystal's single points in VASP, in r²SCAN+rVV10, r²SCAN, PBEsol and the LDA, with Bader's charges by critic2, 2 runs (2 to 12 atoms): 99 to 209 s each on 8 vCPUs (AMD EPYC, Intel Xeon).", "a crystal's one-shot HSE06 single point in VASP, after one in r²SCAN+rVV10, 3 runs (2 to 12 atoms): 41 to 297 s each on 8 vCPUs (AMD EPYC).", "a crystal's r²SCAN+rVV10 relaxation in VASP, with steps from PET-MAD (2 atoms): 77 s on 8 vCPUs (AMD EPYC).", "a crystal's single points in VASP, in r²SCAN+rVV10, r²SCAN, PBEsol and the LDA, with Bader's charges by critic2 (12 atoms): 179 s on 16 vCPUs (AMD EPYC).", "a search of the dopants' sites with the learned potential PET-MAD (74 atoms): 35 s on 8 vCPUs (AMD EPYC)."]}